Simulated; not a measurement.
{"conductor": "Mo (bcc)", "grain_boundary": "asymmetric 40.5° boundary (5 -14 3)/(-5 -13 6) (Σ23)", "guest": "C", "series": ["One C atom in each repeat of the asymmetric 40.5° boundary (5 -14 3)/(-5 -13 6) (Σ23) of Mo (bcc)"], "method_of_the_energies": "Plane-wave PAW DFT in our DFT code, at 0 K, without vibrations or spin–orbit coupling. The periodic cell has 288 atoms, and two boundaries about 15 Å apart, which an inversion makes alike. r²SCAN relaxed its atoms (to 0.015 eV/Å, on a coarser mesh, and without the program's test for saddles) and its third vector. The energies are single points on a mesh of 14 k-points in the whole zone, in a single layer along the normal, with a Gaussian smearing of 0.15 eV extrapolated to none, and with the search for lower electronic states on. Those in PBEsol and RPBE are on r²SCAN's structures, scaled evenly to each method's own bulk volume. The plane waves fade out smoothly around 540 eV in r²SCAN, 510 eV in PBEsol and 510 eV in RPBE. The segregation energy is the cost of moving the guest to the boundary from the perfect crystal, so a negative one favours the boundary. In the perfect crystal the guest has the lowest of 2 forms that r²SCAN relaxed, in holes that a learned potential proposed or in an atom's place. That cell is fixed, and has 144 sites and 64 k-points. Any of the host's atoms that are gained or lost count at the bulk's energy. The clean boundary has the same cutoffs and k-points.", "method_of_the_resistance": "Landauer transmission at zero bias between two semi-infinite perfect crystals, from plane-wave PAW DFT in our DFT code, in r²SCAN, PBEsol and LAK (the meta-GGA of Lebeda, Aschebrock and Kümmel), all on one structure. The junction's potential comes from a slab of 433 atoms, with about 15 Å or more of each crystal, k-points that span 38 Å or more, a Gaussian smearing of 0.1 eV and no search for lower electronic states. Each crystal's potential comes from a bulk run of its own. The plane waves fade out smoothly around 540 eV in r²SCAN, 510 eV in PBEsol and 570 eV in LAK. The conductance per area, G, is averaged over the electrons' energies at 300 K, with the atoms at rest, and is summed over 42 inequivalent k-points in r²SCAN, on a fixed mesh of 10×8. With G₁ and G₂ the perfect crystals' ballistic conductances, the specific resistance is 1/G − (1/G₁ + 1/G₂)/2, a formula that takes the arriving electrons' directions to be randomised. 1 fΩ m² is 10⁻¹⁵ Ω m². The junction is one boundary of the periodic cell, cut midway to the next on each side, and not relaxed again. The program's second, refined self-consistent run was left out.", "structure_found_by": "The clean boundary is the lowest that r²SCAN relaxed after a search on learned potentials. The learned potential PET-MAD relaxed one C atom in each of 262 of the boundary's holes, which gave 82 unlike sites that lie within 4 Å of its plane and beside a disturbed atom. This series takes that potential's three lowest, and others spread evenly over its ranks. This one was number 43 from the lowest, and r²SCAN relaxed it, with no annealing. The guests repeat with the cell.", "tests": "For three lone O and C atoms at such boundaries in Ru and Cu, finer meshes at the boundary changed the segregation energy by at most 0.025 eV (2.5%). A finer sum over k-points, with 15 Å of each crystal in place of 11, changed the added resistance by at most 3% of itself. Thicker grains weren't tested with a guest. Without one, grains about 1.7 times as thick changed the resistance by 7% in MoSi2, by 4% in Cu and by under 2% in seven other conductors. On 15 ordered grain boundaries in 11 conductors, 25 Å of each crystal in the slab changed the resistance by at most 0.5%. As a second code, SIESTA with TBtrans repeated 21 of our smaller general boundaries and faults in PBEsol, on the same structures and by the same formula. Of those, 9 had guests, and all were drawn at random. Our DFT code's whole resistance differed from SIESTA's by a median 0.9%, and by at most 19%.", "lab_check": "We found no usable measurement of what a known amount of an impurity adds to a boundary's resistance. On elemental metals' clean boundaries this method missed its lab check, as in earlier studies, since real polycrystals resisted up to several times as much. These energies haven't been compared with measurements.", "geometry": {"chosen": "At random, from the boundaries with unlike planes on the two sides that fit a small periodic cell, are turned by over 15° and lie over 10° from a symmetric one, leaving out those near Σ3 to Σ11. It stands for a general boundary, but isn't a draw from a real film's.", "lower grain": {"plane": "(5 -14 3)", "along_x": "[-1 -1 -3]"}, "upper grain": {"plane": "(-5 -13 6)", "along_x": "[-1 -1 -3]"}, "disorientation_deg": 40.5, "that_smallest_equivalent_rotation's_axis_from_the_boundary's_normal_deg": 90, "sigma": 23, "largest_strain_of_either_grain_in_the_plane_percent": 0.0, "r²SCAN_lattice_constants_A": [3.151, 3.151, 3.151]}, "guests_per_nm2": 0.66, "segregation_energy_eV": {"r²SCAN": -1.21, "PBEsol": -1.17, "RPBE": -1.08}, "resistance": {"r²SCAN": {"specific_resistance_fOhm_m2": 0.956, "conductance_per_fOhm_m2": 0.5627, "perfect_crystal's_ballistic_conductance_per_fOhm_m2": {"lower grain": 1.23, "upper grain": 1.21}, "percent_of_channels_reflected": {"lower grain": 54.2, "upper grain": 53.5}, "percent_that_must_reflect_for_want_of_a_channel_at_the_same_wavevector_of_this_cell": {"lower grain": 4.0, "upper grain": 3.0}, "change_in_the_resistance_on_every_other_k_point_percent": 1.0}, "PBEsol": {"specific_resistance_fOhm_m2": 0.924, "conductance_per_fOhm_m2": 0.5812, "perfect_crystal's_ballistic_conductance_per_fOhm_m2": {"lower grain": 1.26, "upper grain": 1.25}, "percent_of_channels_reflected": {"lower grain": 54.0, "upper grain": 53.5}, "percent_that_must_reflect_for_want_of_a_channel_at_the_same_wavevector_of_this_cell": {"lower grain": 4.0, "upper grain": 3.0}, "change_in_the_resistance_on_every_other_k_point_percent": 0.4}, "LAK": {"specific_resistance_fOhm_m2": 0.998, "conductance_per_fOhm_m2": 0.5401, "perfect_crystal's_ballistic_conductance_per_fOhm_m2": {"lower grain": 1.18, "upper grain": 1.16}, "percent_of_channels_reflected": {"lower grain": 54.3, "upper grain": 53.5}, "percent_that_must_reflect_for_want_of_a_channel_at_the_same_wavevector_of_this_cell": {"lower grain": 4.0, "upper grain": 3.0}, "change_in_the_resistance_on_every_other_k_point_percent": 0.9}}, "its_range_across_methods_as_percent_of_their_mean": 7.7, "resistivity_that_one_such_boundary_across_a_line_every_10_nm_would_add_uOhm_cm": {"r²SCAN": 9.56, "PBEsol": 9.24, "LAK": 9.98}, "the_clean_boundary": {"r²SCAN_energy_J_m2": 2.13, "specific_resistance_fOhm_m2": {"r²SCAN": 0.928, "PBEsol": 0.891, "LAK": 0.975}}, "added_resistance": {"fOhm_m2": {"r²SCAN": 0.029, "PBEsol": 0.033, "LAK": 0.023}, "as_percent_of_the_clean": {"r²SCAN": 3.1, "PBEsol": 3.7, "LAK": 2.4}, "agreement": "Every method has the resistance rise.", "fOhm_m2_on_every_other_k_point": {"r²SCAN": 0.028, "PBEsol": 0.033, "LAK": 0.022}}, "the_boundary": {"about": "In r²SCAN, against the perfect crystal with as many atoms. An atom is disturbed if its dozen or so nearest neighbours lie, as a root mean square, over 0.27 Å from their places on either side. Those counts, the distances and the holes are of the host's atoms alone. A guest's neighbours reach to 1.25 times its shortest bond to another element, allowing for the atoms' sizes.", "guests": [{"height_over_the_boundary's_plane_A": 0.4, "neighbours_A": [["Mo", 2.02], ["Mo", 2.05], ["Mo", 2.08], ["Mo", 2.1], ["Mo", 2.33], ["Mo", 2.42]], "Voronoi_volume_A3": 10.6, "Bader_charge_e": -1.44}], "the_guest_in_the_bulk": {"sort": "an added atom", "neighbours_A": [["Mo", 1.95], ["Mo", 1.95], ["Mo", 2.18], ["Mo", 2.18], ["Mo", 2.18], ["Mo", 2.18]], "Voronoi_volume_A3": 9.2, "Bader_charge_e": -1.56}, "farthest_that_a_host_atom_moved_A": 0.54, "with_the_guests": {"repeat's_area_A2": 150.6, "excess_volume_A3_per_A2": 0.27, "disturbed_atoms_per_nm2": 33.2, "thickness_of_their_layer_A": 5.7, "change_in_pairs_within_3.8_A_per_nm2": {"Mo–Mo": -11.3}, "shortest_distances_A": {"Mo–Mo": {"here": 2.43, "in_the_bulk": 2.73}}, "roomiest_hole's_distance_to_its_atoms_A": {"here": 2.12, "in_the_bulk": 1.76}}, "clean": {"repeat's_area_A2": 150.6, "excess_volume_A3_per_A2": 0.23, "disturbed_atoms_per_nm2": 34.5, "thickness_of_their_layer_A": 5.6, "change_in_pairs_within_3.8_A_per_nm2": {"Mo–Mo": -10.6}, "shortest_distances_A": {"Mo–Mo": {"here": 2.42, "in_the_bulk": 2.73}}, "roomiest_hole's_distance_to_its_atoms_A": {"here": 2.12, "in_the_bulk": 1.76}}}, "structure": {"repeat_in_the_plane_A": [[10.4499, 0.0, 0.0], [0.95, 14.4074, 0.0]], "lower_crystal": {"fills_the_heights_below_A": 0.0, "vectors_A": [[-5.225, 0.0, 0.0], [-0.95, -14.4074, 0.0], [0.475, -5.1992, 0.2078]], "atoms_A": [["Mo", 10.687, 9.803, -0.104]]}, "atoms_between_A": [["Mo", 0.705, 4.616, 0.072], ["Mo", 5.931, 4.616, 0.074], ["Mo", 2.139, 13.809, 0.323], ["Mo", 7.368, 13.809, 0.33], ["Mo", 2.613, 8.61, 0.531], ["Mo", 7.839, 8.609, 0.533], ["Mo", 3.086, 3.421, 0.698], ["Mo", 8.312, 3.419, 0.707], ["Mo", 4.512, 12.612, 0.95], ["Mo", 9.738, 12.612, 0.962], ["Mo", 4.991, 7.423, 1.159], ["Mo", 10.216, 7.423, 1.16], ["Mo", 0.233, 2.237, 1.325], ["Mo", 5.46, 2.234, 1.327], ["Mo", 1.662, 11.418, 1.587], ["Mo", 6.891, 11.417, 1.591], ["Mo", 2.136, 6.238, 1.761], ["Mo", 7.363, 6.238, 1.766], ["Mo", 2.612, 1.033, 1.94], ["Mo", 7.84, 1.03, 1.967], ["Mo", 4.035, 10.233, 2.21], ["Mo", 9.261, 10.235, 2.219], ["Mo", 4.517, 5.056, 2.379], ["Mo", 9.74, 5.055, 2.385], ["Mo", 11.159, 14.247, 2.581], ["Mo", 5.938, 14.241, 2.585], ["Mo", 1.192, 9.049, 2.851], ["Mo", 6.419, 9.047, 2.853], ["Mo", 1.658, 3.867, 2.965], ["Mo", 6.888, 3.862, 2.975], ["Mo", 3.087, 13.043, 3.236], ["Mo", 8.321, 13.046, 3.261], ["Mo", 3.558, 7.866, 3.438], ["Mo", 8.782, 7.868, 3.441], ["Mo", 4.045, 2.67, 3.582], ["Mo", 9.267, 2.664, 3.599], ["Mo", 5.441, 11.859, 3.862], ["Mo", 10.665, 11.861, 3.872], ["Mo", 0.733, 6.669, 4.067], ["Mo", 5.96, 6.666, 4.069], ["Mo", 1.186, 1.486, 4.201], ["Mo", 6.419, 1.468, 4.217], ["Mo", 2.612, 10.666, 4.503], ["Mo", 7.844, 10.672, 4.518], ["Mo", 3.076, 5.489, 4.661], ["Mo", 8.306, 5.487, 4.666], ["Mo", 3.568, 0.274, 4.81], ["Mo", 8.786, 0.262, 4.898], ["Mo", 4.99, 9.497, 5.121], ["Mo", 10.212, 9.505, 5.131], ["Mo", 5.488, 4.299, 5.277], ["Mo", 10.705, 4.295, 5.286], ["Mo", 1.654, 13.496, 5.426], ["Mo", 6.867, 13.465, 5.462], ["Mo", 2.628, 3.134, 5.776], ["Mo", 7.857, 3.103, 5.801], ["Mo", 2.132, 8.293, 5.805], ["Mo", 7.362, 8.29, 5.817], ["Mo", 9.768, 7.116, 6.221], ["Mo", 4.539, 7.113, 6.223], ["Mo", 3.932, 12.315, 6.251], ["Mo", 9.238, 12.354, 6.314], ["Mo", 4.953, 1.923, 6.445], ["Mo", 10.184, 1.903, 6.479], ["Mo", 6.285, 11.11, 6.747], ["Mo", 1.067, 11.14, 6.76], ["Mo", 2.149, 0.846, 7.057], ["Mo", 6.834, 5.94, 7.145], ["Mo", 1.612, 5.937, 7.146], ["Mo", 7.256, 0.738, 7.165], ["Mo", 8.82, 9.905, 7.394], ["Mo", 3.588, 9.888, 7.394], ["Mo", 3.947, 4.612, 7.528], ["Mo", 9.161, 4.634, 7.533], ["Mo", 5.553, 13.92, 7.618], ["Mo", 11.231, 13.974, 7.773], ["Mo", 6.68, 3.295, 8.016], ["Mo", 1.438, 3.275, 8.036], ["Mo", 0.875, 8.991, 8.235], ["Mo", 6.08, 9.006, 8.255], ["Mo", 9.37, 7.045, 8.655], ["Mo", 4.16, 7.015, 8.66], ["C", 7.168, 14.287, 8.773], ["Mo", 7.52, 11.984, 8.805], ["Mo", 2.329, 11.796, 8.942], ["Mo", 9.308, 2.113, 9.184], ["Mo", 4.05, 2.152, 9.195], ["Mo", 3.547, 14.127, 9.256], ["Mo", 9.103, 14.012, 9.38], ["Mo", 10.693, 4.61, 9.679], ["Mo", 5.473, 4.583, 9.688], ["Mo", 9.97, 11.292, 9.824], ["Mo", 6.85, 6.822, 9.831], ["Mo", 1.63, 6.832, 9.832], ["Mo", 4.707, 11.349, 9.897], ["Mo", 8.375, 9.096, 9.926], ["Mo", 3.175, 9.048, 9.958], ["Mo", 6.515, 1.643, 10.405], ["Mo", 6.04, 13.705, 10.416], ["Mo", 1.23, 1.68, 10.446], ["Mo", 0.92, 13.66, 10.467], ["Mo", 2.689, 3.954, 10.674], ["Mo", 7.914, 3.955, 10.683], ["Mo", 9.281, 6.276, 11.11], ["Mo", 4.065, 6.264, 11.121], ["Mo", 10.73, 8.596, 11.17], ["Mo", 5.52, 8.595, 11.177], ["Mo", 6.989, 10.888, 11.273], ["Mo", 1.781, 10.838, 11.328], ["Mo", 3.215, 13.178, 11.625], ["Mo", 8.445, 13.159, 11.671], ["Mo", 3.655, 1.146, 11.761], ["Mo", 8.885, 1.152, 11.787], ["Mo", 10.277, 3.43, 12.025], ["Mo", 5.06, 3.422, 12.028], ["Mo", 1.255, 5.772, 12.289], ["Mo", 6.483, 5.763, 12.289], ["Mo", 7.899, 8.096, 12.457], ["Mo", 2.682, 8.083, 12.468], ["Mo", 9.359, 10.392, 12.583], ["Mo", 4.149, 10.393, 12.595], ["Mo", 5.555, 12.682, 12.817], ["Mo", 10.789, 12.678, 12.818], ["Mo", 6.029, 0.629, 13.013], ["Mo", 0.813, 0.637, 13.033], ["Mo", 7.43, 2.929, 13.212], ["Mo", 2.207, 2.933, 13.215], ["Mo", 8.848, 5.244, 13.498], ["Mo", 3.627, 5.241, 13.499], ["Mo", 10.279, 7.581, 13.7], ["Mo", 5.054, 7.582, 13.707], ["Mo", 1.27, 9.881, 13.862], ["Mo", 6.494, 9.881, 13.864], ["Mo", 2.708, 12.194, 14.058], ["Mo", 7.922, 12.196, 14.058], ["Mo", 3.191, 0.138, 14.278], ["Mo", 8.412, 0.138, 14.28], ["Mo", 4.591, 2.431, 14.499], ["Mo", 9.818, 2.434, 14.503], ["Mo", 6.009, 4.744, 14.735], ["Mo", 0.783, 4.747, 14.736], ["Mo", 7.439, 7.071, 14.945], ["Mo", 2.213, 7.073, 14.948], ["Mo", 8.863, 9.387, 15.119], ["Mo", 3.645, 9.381, 15.128]], "upper_crystal": {"fills_the_heights_above_A": 15.227, "vectors_A": [[-5.225, 0.0, 0.0], [-0.95, -14.4074, 0.0], [1.425, 2.3177, 0.2078]], "atoms_A": [["Mo", 8.867, 9.384, 15.123]]}}, "run_times": ["relaxations of the guest in the boundary's holes, on the learned potential PET-MAD (288 atoms): 974 s on 32 vCPUs (AMD EPYC).", "r²SCAN relaxation of the boundary with its guest, in our DFT code (288 atoms): 24 s on one H200.", "r²SCAN single points of the grains' perfect crystals, in our DFT code, 2 runs (1 atoms): 8 to 12 s each on one H200.", "r²SCAN relaxation of the clean boundary, in our DFT code (286 atoms): 16 s on one H200.", "relaxations of the guest in the perfect crystal's holes, on the learned potential PET-MAD (145 atoms): 44 s on 32 vCPUs (AMD EPYC).", "r²SCAN relaxation of the guest in the perfect crystal, in our DFT code, 2 runs (144 to 145 atoms): 14 to 24 s each on one H200.", "r²SCAN single point of the perfect supercell, in our DFT code, 2 runs (144 atoms): 8 to 79 s each on one H200.", "r²SCAN single point of the guest in the perfect crystal, in our DFT code (145 atoms): 89 s on one H200.", "PBEsol relaxation of the bulk, in our DFT code (1 atoms): 7 s on 16 vCPUs (AMD EPYC).", "PBEsol single point of the guest in the perfect crystal, in our DFT code (145 atoms): 55 s on one H200.", "PBEsol single point of the perfect supercell, in our DFT code (144 atoms): 38 s on one H200.", "RPBE relaxation of the bulk, in our DFT code (1 atoms): 9 s on 16 vCPUs (AMD EPYC).", "RPBE single point of the guest in the perfect crystal, in our DFT code (145 atoms): 60 s on one H100.", "RPBE single point of the perfect supercell, in our DFT code (144 atoms): 38 s on one H200.", "r²SCAN single point of the bicrystal with its guests, in our DFT code (288 atoms): 162 s on one H200.", "PBEsol single point of the bicrystal with its guests, in our DFT code (288 atoms): 84 s on one H200.", "PBEsol single points of the grains' perfect crystals, in our DFT code (1 atoms): 18 s on one H200.", "RPBE single point of the bicrystal with its guests, in our DFT code (288 atoms): 88 s on one H200.", "RPBE single points of the grains' perfect crystals, in our DFT code (1 atoms): 10 s on one H200.", "r²SCAN single point of the bicrystal, in our DFT code (286 atoms): 163 s on one H200.", "PBEsol single point of the bicrystal, in our DFT code (286 atoms): 86 s on one H200.", "RPBE single point of the bicrystal, in our DFT code (286 atoms): 91 s on one H200.", "r²SCAN transmission in our DFT code, 2 runs (432 to 433 atoms): 549 to 554 s each on one H200.", "PBEsol transmission in our DFT code, 2 runs (432 to 433 atoms): 530 to 567 s each on one H200.", "LAK transmission in our DFT code, 2 runs (432 to 433 atoms): 608 to 610 s each on one H200.", "r²SCAN relaxation of the boundary with its guests taken out again, in our DFT code (286 atoms): 29 s on one H200."]}